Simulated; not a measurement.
{"formula": "Np3O8", "space_group": "Cmmm", "property": "electric field gradients and quadrupole couplings", "method": {"name": "r²SCAN+U (U = 1 eV on Np)", "program": "dft", "known_error": "In our tests on 74 crystals, none a known magnet or with a U, 83 quadrupole couplings lay typically 10% from the measured ones, but small ones can be far off, and in four salts with nearly degenerate d orbitals Fe's Mössbauer splittings were mostly 1.6 to 3 times too large."}, "notes": ["The gradients are for atoms at rest. Vzz is the tensor's principal value of largest size. A coupling is the size of eQVzz/h, for the isotope's tabulated quadrupole moment Q (Stone, IAEA, INDC(NDS)-0833, 2021). A site's number counts its element's sites in the structure's order.", "Spin–orbit coupling is left out, which can move the gradients at and beside Np. In our tests it moved some heavy elements' by next to nothing, and Bi's in Bi₂Se₃ by over half.", "The gradients are those of the magnetic state, whose order, uneven filling of the orbitals or slight distortion can give a site a gradient or an asymmetry that the structure's symmetry forbids. Where it makes a site's atoms differ, the largest is given. An NQR line leaves out the hyperfine field of that order, which would split it.", "The remaining notes are on the crystal's structure and ground state.", "The ground state's moments on neptunium are the spins alone, without the orbital moments that spin–orbit coupling brings. The real moments on neptunium, and their order, may be quite different, or they may vanish.", "With spin–orbit coupling a gap in r²SCAN+U is usually too narrow, so it needn't be nearer the real one than the gap without.", "r²SCAN+U can choose the wrong magnetic order, or give one to a crystal that really has none."], "caution": "The crystal's structure or ground state is in some doubt; see the notes after the results.", "values": {"sites": {"Np1": {"Vzz_1e21_V_per_m2": null}, "Np2": {"Vzz_1e21_V_per_m2": null}, "O1": {"Vzz_1e21_V_per_m2": 2.52, "asymmetry": 0.55, "Vzz_axis": "along b (towards a neighbouring Np)", "isotope": "17O", "quadrupole_coupling_size_MHz": 1.56, "highest_NQR_line_MHz": 0.445}, "O2": {"Vzz_1e21_V_per_m2": 5.68, "asymmetry": 0.3, "Vzz_axis": "along c (towards a neighbouring Np)", "isotope": "17O", "quadrupole_coupling_size_MHz": 3.52, "highest_NQR_line_MHz": 1.04}, "O3": {"Vzz_1e21_V_per_m2": 5.06, "asymmetry": 0.19, "Vzz_axis": "along c (towards a neighbouring Np)", "isotope": "17O", "quadrupole_coupling_size_MHz": 3.13, "highest_NQR_line_MHz": 0.933}, "O4": {"Vzz_1e21_V_per_m2": -3.13, "asymmetry": 0.8, "Vzz_axis": "at 90° to its shortest bond (to Np)", "isotope": "17O", "quadrupole_coupling_size_MHz": 1.94, "highest_NQR_line_MHz": 0.53}}}, "structure": {"cell": {"a": 7.161, "b": 11.274, "c": 4.11}, "sites": [["Np", "2a", 0, 0, 0], ["Np", "4i", 0, 0.3165, 0], ["O", "2b", 0.5, 0, 0], ["O", "2d", 0, 0, 0.5], ["O", "4j", 0, 0.3145, 0.5], ["O", "8p", 0.1798, 0.1432, 0]], "relaxed_in": "r²SCAN+U (U = 1 eV on Np)", "starting_structure": "a calculated one, made by putting other elements into a structure from the Materials Project or the Crystallography Open Database and relaxing it with the learned potential PET-OMat"}, "ground_state": {"method": "r²SCAN+U", "program": "dft", "energy_above_hull_meV_per_atom": 42, "magnetic_order": "antiferromagnetic"}, "notes_on_the_results": {"notes": ["In 10²¹ V/m², Vzz comes out as +53.8 (asymmetry 0.79) at Np1 and −18.9 (asymmetry 0.28) at Np2. That isn't given as a value, since the f shell may be partly filled, and this calculation can't be relied on for which of its orbitals are filled.", "By Löwdin's projections, O2's p orbital along the axis of Vzz holds 1.42 electrons, and the two across it 1.62 each on average; O3's p orbital along the axis of Vzz holds 1.43 electrons, and the two across it 1.62 each on average; O4's p orbital along the axis of Vzz holds 1.65 electrons, and the two across it 1.54 each on average. These counts move charge from anions to cations, so they compare only between sites with like neighbours, and to about 0.03 electron. In our tests an imbalance of under 0.2 electron followed the gradient poorly.", "The remaining notes are on the crystal's structure and ground state.", "Another structure of this formula, one built by analogy in space group Cmcm, lies 8 meV per atom below the crystal.", "An order of the f orbitals shifts atoms by up to 0.03 Å, which is averaged out in the structure that is given.", "The electrons with a U may settle in several states, and this is the lowest that a search found in this cell."]}, "run_times": {"this_property": ["r²SCAN+U single point with electric field gradients (22 atoms, 128 k-points, spin-polarised): 67 s on 16 vCPUs (Intel Xeon).", "r²SCAN+U single point (22 atoms, 128 k-points, spin-polarised): 81 s on 16 vCPUs (Intel Xeon).", "Together these used 39 vCPU-minutes."]}}